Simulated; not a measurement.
{"formula": "CrPd2Pt", "space_group": "I-4m2", "property": "orbital make-up of the electronic states", "method": {"name": "r²SCAN, with Löwdin's projections of the states", "program": "our DFT code", "known_error": "In our tests on 61 crystals, our DFT code and VASP agreed within 0.05 eV on a centre and 1 point on a share nine times in ten, but another choice of orbitals often changes a share by 10 to 60% of itself, and typically moves a centre by 0.1 eV, or by 0.3 for an early metal's d and 0.7 for a metal's p."}, "notes": ["Our DFT code projects the states on free atoms' orbitals, made orthogonal by Löwdin's method, and our own script averages over energy, so counts and shares are approximate.", "A shell's centre is the mean energy of the middle 80% of its filled states, over all its element's atoms, and its marks are the means around their 10% and 90% points. Its count includes its share of the bonds, so a formally empty shell has one too.", "Energies are from the Fermi level, and states are counted down to −12 eV, or −17 for Cr 3d. A shell may have gaps between its marks, so its centre is a mean and needn't be a level. Weight in a distant band can pull a mark far out, and the centre too.", "Densities of states are of both spins, and are converged to about 5%, except beside narrow peaks and in dips. Those at the Fermi level are averaged over about 0.1 eV, so beside a steep edge they take in its tail.", "The rest of the states lies in shells that aren't named, such as most elements' outer s, or in no orbital, as between the atoms. Most metals' empty p shells aren't projected on, so their neighbours' counts and shares take in part of that weight.", "These states are calculated without spin–orbit coupling, which would split Pt 5d.", "The remaining notes are on the crystal's structure and ground state.", "r²SCAN puts the magnetic metals Cr, Fe and Co too low in energy beside many of their compounds, so one that has been made can seem unstable, most of all where that element is among its competing phases.", "r²SCAN can give a metal moments that are too large, or that the real one lacks, and can choose the wrong order."], "values": {"filled_shells": {"Cr 3d": {"electrons_per_atom": 4.8, "centre_eV": -1.93, "lower_mark_eV": -4.6, "upper_mark_eV": -0.4}, "Pd 4d": {"electrons_per_atom": 9.3, "centre_eV": -2.96, "lower_mark_eV": -5.1, "upper_mark_eV": -0.8}, "Pt 5d": {"electrons_per_atom": 9.0, "centre_eV": -3.22, "lower_mark_eV": -5.1, "upper_mark_eV": -0.8}}, "states_at_the_fermi_level_per_eV_per_atom": 0.88, "mean_states_per_eV_per_atom_in_ranges_from_the_fermi_level": {"−1.5 to 0 eV": 1.34, "−0.3 to 0 eV": 1.05, "0 to 0.3 eV": 0.85, "0 to 1.5 eV": 0.5}, "shares_at_the_fermi_level_percent": {"Pd 4d": 38, "Cr 3d": 30, "Pt 5d": 24, "the rest": 8}, "states_at_the_fermi_level_per_eV_per_atom_of_its_element": {"Cr 3d": 1.07, "Pd 4d": 0.66, "Pt 5d": 0.84}}, "structure": {"cell": {"a": 3.886, "c": 7.808}, "sites": [["Cr", "2a", 0, 0, 0], ["Pd", "2b", 0, 0, 0.5], ["Pd", "2c", 0, 0.5, 0.25], ["Pt", "2d", 0, 0.5, 0.75]], "relaxed_in": "r²SCAN", "starting_structure": "a calculated one from the Alexandria database"}, "ground_state": {"method": "r²SCAN", "program": "our DFT code", "energy_above_hull_meV_per_atom": 21, "magnetic_order": "antiferromagnetic"}, "notes_on_the_results": {"notes": ["Within 1.5 eV of the Fermi level the density of states, per eV and atom and averaged over about 0.1 eV, is highest (1.71) at −0.45 eV. Within 1.5 eV of the Fermi level it is lowest (0.34) at the upper end of that range."]}, "run_times": {"this_property": ["Our DFT code, r²SCAN single point with density of states (8 atoms, 448 k-points, 2,700-point k-mesh for the density of states, spin-polarised): 1.8 min on 16 vCPUs (AMD EPYC)."]}}